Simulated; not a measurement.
{"formula": "SiO2", "space_group": "Ima2", "property": "orbital make-up of the electronic states", "method": {"name": "r²SCAN, with Löwdin's projections of the states", "program": "our DFT code", "known_error": "In our tests on 61 crystals, our DFT code and VASP agreed within 0.05 eV on a centre and 1 point on a share nine times in ten, but another choice of orbitals often changes a share by 10 to 60% of itself, and typically moves a centre by 0.1 eV, or by 0.3 for an early metal's d and 0.7 for a metal's p."}, "notes": ["Our DFT code projects the states on free atoms' orbitals, made orthogonal by Löwdin's method, and our own script averages over energy, so counts and shares are approximate.", "A shell's centre is the mean energy of the middle 80% of its filled states, over all its element's atoms, and its marks are the means around their 10% and 90% points. Its count includes its share of the bonds, so a formally empty shell has one too.", "What a shell has below the lowest energy that is counted, as in the 2s bands of N, O and F, is left out, so its count can be short.", "Energies are from the valence-band top, and states are counted down to −12 eV. A shell may have gaps between its marks, so its centre is a mean and needn't be a level. Weight in a distant band can pull a mark far out, and the centre too.", "The shares of the highest filled and the lowest empty state are means over any states that are degenerate with them. Those within 0.3 eV can differ, since a flatter band nearby can outweigh that state.", "The remaining notes are on the crystal's structure and ground state.", "The gap in r²SCAN is typically 20 to 30% too narrow, by our tests."], "caution": "Some of these results are doubtful; see the notes after them.", "structure": {"cell": {"a": 9.828, "b": 8.548, "c": 5.101}, "sites": [["Si", "8c", 0.0918, 0.1503, 0], ["O", "4a", 0, 0, 0.0624], ["O", "4b", 0.25, 0.1011, 0.0232], ["O", "8c", 0.0583, 0.213, 0.7089]], "relaxed_in": "r²SCAN", "starting_structure": "a calculated one from the Alexandria database"}, "values": {"filled_shells": {"Si 3p": {"electrons_per_atom": 0.9, "centre_eV": -4.55, "lower_mark_eV": -6.8, "upper_mark_eV": -1.7}, "O 2p": {"electrons_per_atom": 5.2, "centre_eV": -2.69, "lower_mark_eV": -6.7, "upper_mark_eV": -0.5}}, "shares_within_0.3_eV_of_the_valence_band_top_percent": {"O 2p": 99, "the rest": 1}, "shares_within_0.3_eV_of_the_conduction_band_bottom_percent": {"Si 3p": 6, "O 2p": 3, "the rest": 91}, "shares_of_the_highest_filled_state_percent": {"O 2p": 99, "the rest": 1}, "shares_of_the_lowest_empty_state_percent": {"O 2p": 2, "the rest": 98}}, "ground_state": {"method": "r²SCAN", "program": "our DFT code", "energy_above_hull_meV_per_atom": 17, "magnetic_order": "none"}, "notes_on_the_results": {"notes": ["The rest of the states lies in shells that aren't named, such as most elements' outer s, or in no orbital, as between the atoms. At the conduction-band bottom it is so large that the named shells are a poor description.", "The remaining notes are on the crystal's structure and ground state.", "The crystal lies 17 meV per atom above another structure of this formula, a measured one (COD 9005017) in space group P3_221."]}, "run_times": {"this_property": ["Our DFT code, r²SCAN single point with density of states (12 atoms, 6×6×6 k-mesh, 12×12×12 k-mesh for the density of states): 51 s on 16 vCPUs (Intel Xeon)."]}}